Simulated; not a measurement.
{"formula": "Li2O2", "space_group": "P6_3/mmc", "property": "vacancy", "of": {"defect": "Li vacancy", "site": ["Li", "2c", "1/3", "2/3", 0.25], "charge": 0}, "method": {"name": "r²SCAN supercell, relaxed in a fixed cell", "program": "dft", "known_error": "In 25 pure metals the vacancy's energy was 0.3 eV from the measured one on average and up to 1.1 eV off, and five vacancies other than O's in compounds with a gap were 0.2 to 1.1 eV too low; no alloy or metallic compound was checked, and of magnetic compounds only two oxides, whose O vacancies were 0.3 and 0.9 eV too high."}, "notes": ["It is in a supercell of 128 atoms that repeats every 10.8 Å.", "In the compound the chemical potential of Li is at most its element's, and wherever it is lower, the vacancy costs less by as much.", "Only the neutral defect was calculated, though in a crystal with a gap a charged one may cost less.", "An element's sites are numbered in the order in which the structure lists them.", "The remaining notes are on the crystal's structure and ground state.", "The gap in r²SCAN is typically 20 to 30% too narrow, by our tests."], "values": {"formation_energy_with_its_atom_put_in_its_element_eV": 3.79, "the_same_with_no_atom_moved_eV": 4.13, "element_as": "bcc Li (space group Im-3m)", "change_of_net_moment_muB": 1.0}, "structure": {"cell": {"a": 3.112, "c": 7.595}, "sites": [["Li", "2a", 0, 0, 0], ["Li", "2c", "1/3", "2/3", 0.25], ["O", "4f", "1/3", "2/3", 0.6494]], "relaxed_in": "r²SCAN", "starting_structure": "a calculated one from the Materials Project"}, "ground_state": {"method": "r²SCAN", "program": "dft", "energy_above_hull_meV_per_atom": 0, "magnetic_order": "none"}, "notes_on_the_results": {"notes": ["Of the sites that DFT relaxed, the cheapest is Li2.", "Relaxing moves the nearest atoms: 6 O by 0.03 Å outwards on average.", "The crystal's gap in r²SCAN is 2.83 eV, and the vacancy leaves 1.0 empty states about 0.2 eV above the valence band. Its filled levels lie up to about 0.2 eV above the valence band.", "A learned potential (PET-OMat) gave DFT its first guesses, and found no other low minimum by pushing the atoms around this vacancy. Also relaxed: Li1, 0.11 eV higher (its largest move is Li's 0.16 Å)."]}, "run_times": {"this_property": ["The learned potential PET-OMat, relaxations of a supercell with a vacancy (127 atoms, 2 defect positions): 70 s on 16 vCPUs (Intel Xeon).", "r²SCAN relaxation in a fixed cell, 4 runs (8 k-points): from 1.7 min (127 atoms, 4 steps) to 11 min (127 atoms, spin-polarised, 5 steps) on 16 vCPUs, summing to 17 min.", "r²SCAN single point, 8 runs (127 atoms): from 24 s (16 k-points) to 3.0 min (16 k-points, spin-polarised) on 16 vCPUs, summing to 12 min.", "r²SCAN single point, 2 runs (8 atoms): 2 s (128 k-points) and 2 s (256 k-points) on 4 vCPUs (AMD EPYC).", "Together these used 8.1 vCPU-hours.", "Its runs, timed or not, include those on the perfect crystal, but not any shared ones behind its element's energy."]}}